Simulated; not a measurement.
{"formula": "WO3", "space_group": "Pbcn", "property": "relaxed structure and ground state", "method": {"name": "HSEsol", "program": "dft", "in_general": "The crystal is relaxed with density functional theory in a plane-wave PAW code, using HSEsol, a hybrid of PBEsol with a quarter of exact exchange at short range, with spin. DFT starts from a learned potential's guess (PET-MAD or PET-OMat) where that lies near the starting structure, and from the starting structure too where the guess goes far. A few collinear magnetic orders are tried wherever a moment survives, and the relaxation keeps the starting symmetry unless such an order lowers it. All this is at 0 K, for perfectly ordered crystals, without zero-point energy, spin–orbit coupling, a Hubbard U or long-range dispersion forces. Here r²SCAN relaxes each crystal first and searches its magnetic orders. HSEsol then relaxes it again on a coarser k-mesh, and its energy is corrected to the usual mesh by the change that r²SCAN shows between the two. In HSE06, where we tested it, that leaves an error of about 2 meV per atom in an insulator, and up to 20 in a metal. Where both functionals give a crystal no moments and a gap of over 0.15 eV, and r²SCAN shows that the coarser mesh displaces its structure, that is corrected in the same way.", "caveats": ["HSEsol keeps HSE06's screening length, which HSE06's authors chose partly by its agreement with 13 solids' measured band gaps, and this crystal may have been among them."]}, "structure": {"cell": {"a": 7.362, "b": 7.736, "c": 7.569}, "sites": [["W", "8d", 0.2486, 0.2195, 0.0294], ["O", "8d", 0.0007, 0.2417, 0.9768], ["O", "8d", 0.2262, 0.2456, 0.2602], ["O", "8d", 0.2412, 0.4947, 0.0134]], "relaxed_in": "HSEsol", "starting_structure": "a measured one from the Crystallography Open Database", "before_relaxation": {"space_group": "P2_1/c", "cell": {"a": 7.306, "b": 7.54, "c": 10.527, "beta": 133.06}, "sites": [["W", "4e", 0.0269, 0.0353, 0.2807], ["W", "4e", 0.4606, 0.5269, 0.7141], ["O", "4e", 0.0219, 0.2432, 0.7318], ["O", "4e", 0.2088, 0.016, 0.9944], ["O", "4e", 0.2219, 0.0383, 0.5046], ["O", "4e", 0.2813, 0.5364, 0.2839], ["O", "4e", 0.2919, 0.535, 0.7894], ["O", "4e", 0.4992, 0.7395, 0.2152]]}}, "values": {"volume_Å3_per_atom": 13.47, "density_g_per_cm3": 7.14, "formation_energy_eV_per_atom": -2.171, "band_gap_eV": 2.72, "least_direct_gap_eV": 2.72, "magnetic_order": "none"}, "measured": ["The calculation began from the structure of COD 2106382 (Loopstra and Rietveld, Acta Crystallographica B 25, 1420, 1969)."], "notes_on_the_results": {"notes": ["Relaxed WO₃: space group Pbcn, 32 atoms in the primitive cell, 13.47 Å³ per atom, 7.14 g/cm³", "The crystal began in space group P2_1/c with 32 atoms in the primitive cell, and ended within 0.03 Å of this higher symmetry.", "Neighbours: W has 6 O at 1.75 to 2.13 Å [WO₆ octahedron, uneven bonds, angles 79 to 101°]. O1 has 2 W at 1.88 Å (169° apart). O2 has 2 W at 1.77 and 2.06 Å (169° apart). O3 has 2 W at 1.75 and 2.13 Å (172° apart). The shortest W–W distance is 3.74 Å.", "DFT ends in this structure both from the starting structure and from a learned potential's guess. Those two relaxations were in r²SCAN, from whose result HSEsol went on.", "Formation energy: −2.171 eV per atom, from bcc W (space group Im-3m) and O₂ molecules.", "Magnetism: no moments.", "r²SCAN had relaxed the crystal to 13.41 Å³ per atom.", "Band gap (HSEsol): 2.72 eV, direct, at Γ. On this structure r²SCAN's gap is 1.90 eV, and direct."]}, "run_times": {"this_calculation": ["The learned potential PET-MAD, first guess at the structure, which DFT may not use (32 atoms): 19 s on 4 vCPUs (Intel Xeon).", "r²SCAN single point, 4 runs (32 atoms): from 7 s (24 k-points, spin-polarised) to 28 s (96 k-points) on 16 vCPUs, summing to 66 s.", "r²SCAN single point (32 atoms, 16 k-points): 12 s on 4 vCPUs (Intel Xeon).", "r²SCAN relaxation, 2 runs (32 atoms, 3×3×3 k-mesh): 10 s (6 steps) and 35 s (9 steps) on 16 vCPUs (Intel Xeon).", "HSEsol relaxation (32 atoms, 16 k-points, 11 steps): 28 min on 16 vCPUs (Intel Xeon).", "r²SCAN single point with band energies, 2 runs (32 atoms, 3×3×3 k-mesh): 10 s (bands at 46 k-points) and 13 s (bands at 5 k-points) on 16 vCPUs.", "HSEsol single point with band energies (32 atoms, 3×3×3 k-mesh, bands at 1 k-point): 3.1 min on 16 vCPUs (AMD EPYC).", "Together these used 9.0 vCPU-hours."]}}